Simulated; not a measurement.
{"material": "amorphous SiO₂/largely crystalline HfO₂ with an oxide layer of 75% Ho and 25% Ge", "family": "dipole layers between amorphous silica and largely crystalline hafnia", "design": {"dopant": "Ho", "codopant": "Ge", "share": 25}, "added_cations_1e14_per_cm2": {"Ge": 1.81, "Ho": 5.44}, "method": "Learned potentials made this structure. NEP89 quenched the two films, and PET-MAD relaxed them, and then, with every mass set to 25 u, melted the middle of the stack at 5000 K, held it at 3200 K for 4.5 ps, cooled it to 1400 K in 9 ps and then to 100 K, and relaxed it. r²SCAN in our DFT code at 500 eV (PAW, Γ point, dipole correction) then relaxed it for up to 12 steps, towards 0.12 eV/Å. Atoms tagged 0 stayed where the potentials put them, and those tagged 2 moved as one body. The undoped stacks' and crystalline oxides' values were calculated beforehand in our DFT code, with the same PAW files. A threshold shift is the vacuum step of a blank, which is the same stack with a layer of HfO₂, less this stack's. The learned potential is poor for open 4f shells, so it melted Y in place of Ho, and only the DFT relaxation tells the two apart. There Ho is trivalent, with its 4f electrons held in the core, so their levels are left out of the gap.", "check_against_measurements": "This method missed its check: for six elements, differences between mean shifts were 0.32 V off, where 0.25 was allowed and predicting no change gives 0.44. That supports a large change's direction, and not its size. The other quantities are unchecked. No measured shift was compared for Ge. No measured shift was compared for Ho.", "limits": "There is no silicon channel, gate metal or fixed charge, and the layer was put at the interface by hand. The potentials have no explicit long-range electrostatics. PET-MAD's energies favour large dipoles more than r²SCAN's do, so it probably exaggerates differences between layers. The slab's free faces can set its gap. The melt's height is fixed by an assumed volume for each oxide, which the added thickness mostly repeats.", "note": "This is one small glass. Its step scatters from glass to glass by 0.6 to 1.2 V, depending on the layer, so only the mean of many is a prediction. A state's shares are as our DFT code divides it among the atoms, and another division would give other shares.", "caution": "Some of these results are doubtful; see the notes after them.", "zero_of_the_shifts": "The blank only adds HfO₂ to HfO₂, which should shift nothing, yet its vacuum step lies 0.26 ± 0.05 V from that of the stack with no layer, for an unknown cause. So the zero of these shifts is unsure by about that much, and those from the blank were mostly more negative than the measured ones.", "threshold_shift_of_all_cells_V": {"mean": -0.332, "standard_error": 0.077, "cells": 127, "mean_from_the_stack_with_no_layer": -0.067}, "r2SCAN": {"vacuum_step_hafnia_less_silica_eV": -1.362, "slab_gap_eV": 4.186, "highest_filled_state_shares": {"Si": 0.0, "O": 0.96, "Hf": 0.04, "Ho": 0.0, "Ge": 0.0}, "lowest_empty_state_shares": {"Si": 0.02, "O": 0.53, "Hf": 0.27, "Ho": 0.06, "Ge": 0.11}, "threshold_shift_V": 0.114, "largest_force_left_eV_per_angstrom": 0.097, "dopants": {"Ge": {"effective_coordination_number": 3.98, "oxygen_bond_angstrom": 1.759, "share_of_its_oxygens_on_Si": 0.25, "share_of_its_oxygens_on_Hf": 0.62}, "Ho": {"effective_coordination_number": 4.83, "oxygen_bond_angstrom": 2.22, "share_of_its_oxygens_on_Si": 0.42, "share_of_its_oxygens_on_Hf": 0.67}}, "Si_O_Si_bridges": 41, "oxygens_on_one_Si": 14, "O_O_bonds": 0}, "structure_from_the_learned_potentials": {"cell_angstrom": [10.5, 10.5, 29.0], "elements": "Si O O O O O O Si O Si O O Si O Si Si O O O O O O O Si O Si Si Si O Si O O Si O Si O O O Si Si O O O O O O Si Si O O O O O O Si Si O O O O O Si Si O O O O Si O Si O Si Hf O O Hf O O Hf Hf Hf O O Hf O O Hf O O O O O O Hf Hf O O Hf O O O O O O O O Hf O O Hf O O Hf Hf O O Hf O O O O O O Hf O Hf O O O Hf O O O Hf Hf Hf Hf O O O O O Hf Hf O Ho O Ho O O Ho Ho Ge O O Ho O O Ho O O O Ge O O", "tags": "111010101010111010011001010101100011111010010110000111001101001101000001211112221112221121212212111211121112221221221211222121111212212121212222111111111111111111111", "positions_angstrom": [[9.151, 2.542, 12.09], [3.165, 8.979, 11.329], [1.949, 3.69, 15.781], [4.388, 4.452, 6.02], [1.863, 6.834, 11.076], [7.135, 4.186, 5.953], [1.043, 2.611, 9.533], [8.097, 5.47, 6.329], [8.676, 9.164, 12.424], [2.338, 1.19, 5.765], [6.45, 1.33, 9.748], [5.652, 2.505, 7.398], [5.627, 6.288, 8.971], [7.066, 6.643, 9.688], [3.033, 2.96, 16.736], [0.326, 8.301, 8.39], [0.499, 9.151, 11.582], [5.387, 7.601, 7.998], [7.51, 8.94, 6.932], [4.325, 0.594, 11.792], [3.958, 5.88, 12.467], [2.685, 3.723, 7.733], [7.8, 0.941, 7.522], [1.364, 3.258, 10.999], [9.202, 10.196, 5.376], [6.573, 2.06, 11.204], [0.176, 9.542, 5.708], [3.192, 5.846, 11.083], [9.549, 5.746, 5.628], [3.825, 1.943, 11.102], [6.801, 0.905, 15.211], [5.148, 8.707, 5.736], [6.307, 1.23, 8.17], [0.181, 9.492, 7.322], [1.764, 8.421, 10.881], [5.138, 2.896, 11.322], [9.358, 7.874, 9.06], [4.303, 6.154, 9.895], [8.621, 6.343, 9.203], [5.132, 10.328, 5.993], [8.812, 2.679, 13.693], [1.743, 5.409, 5.793], [5.978, 4.854, 8.234], [2.384, 4.471, 10.733], [0.517, 6.892, 7.6], [3.463, 1.867, 9.514], [5.624, 4.616, 16.274], [0.481, 6.482, 6.026], [0.49, 7.967, 5.24], [2.345, 2.781, 5.307], [3.814, 0.568, 5.447], [5.11, 8.858, 13.026], [1.54, 8.716, 9.316], [0.008, 3.453, 11.859], [2.765, 4.144, 6.162], [6.256, 7.944, 6.668], [7.893, 3.051, 11.195], [9.879, 9.586, 18.643], [8.501, 5.274, 7.904], [2.378, 2.261, 11.902], [6.557, 0.323, 5.33], [7.849, 10.387, 6.261], [3.844, 9.756, 12.557], [6.857, 1.051, 12.4], [1.267, 0.123, 5.135], [9.378, 5.874, 10.547], [5.297, 0.058, 7.618], [2.272, 2.344, 8.478], [1.971, 1.234, 7.348], [5.749, 4.013, 6.844], [7.004, 6.656, 6.049], [9.999, 10.163, 12.4], [9.982, 2.182, 23.43], [1.696, 0.393, 19.92], [9.827, 3.714, 20.146], [10.109, 5.795, 19.916], [2.336, 2.438, 18.151], [3.584, 3.931, 23.856], [2.141, 7.429, 22.334], [4.732, 5.679, 23.422], [3.221, 5.588, 19.589], [10.47, 7.232, 13.489], [7.433, 9.214, 17.824], [9.98, 5.681, 23.438], [5.982, 5.68, 21.837], [6.024, 0.429, 23.804], [0.867, 2.393, 19.661], [9.73, 7.74, 20.331], [8.832, 7.432, 23.865], [2.204, 8.9, 18.132], [8.835, 0.438, 23.864], [2.193, 7.27, 20.295], [8.833, 3.93, 23.86], [4.73, 9.176, 23.428], [0.945, 8.797, 19.674], [0.731, 9.174, 21.853], [8.416, 5.623, 18.871], [8.61, 3.342, 18.507], [9.582, 8.904, 15.912], [0.775, 3.933, 23.802], [4.914, 5.903, 15.58], [4.748, 6.745, 18.88], [6.836, 2.248, 18.173], [3.259, 9.178, 22.04], [1.086, 0.48, 16.56], [3.403, 1.489, 16.095], [0.91, 5.341, 16.786], [8.511, 2.182, 22.04], [0.775, 0.431, 23.803], [7.397, 7.431, 22.331], [7.212, 3.809, 20.175], [3.583, 7.429, 23.855], [9.982, 9.18, 23.44], [6.399, 5.687, 19.531], [8.51, 9.183, 22.053], [3.256, 5.68, 22.039], [9.749, 0.26, 17.0], [0.738, 2.18, 21.847], [4.747, 4.197, 19.742], [7.119, 7.472, 20.208], [0.73, 5.684, 21.851], [3.262, 2.178, 22.046], [6.024, 3.936, 23.803], [5.658, 2.382, 19.779], [3.584, 0.427, 23.859], [8.15, 9.145, 19.724], [1.966, 4.072, 20.235], [4.55, 0.962, 18.865], [10.324, 4.029, 17.686], [7.398, 0.432, 22.336], [7.343, 0.381, 20.232], [8.509, 5.682, 22.05], [6.023, 7.426, 23.799], [9.101, 7.125, 12.094], [7.395, 3.932, 22.331], [2.883, 0.273, 17.832], [4.73, 2.179, 23.435], [0.019, 0.109, 13.846], [5.984, 2.186, 21.852], [9.781, 1.615, 18.659], [0.774, 7.432, 23.812], [5.984, 9.175, 21.846], [2.146, 3.929, 22.33], [2.147, 0.428, 22.332], [4.517, 3.611, 16.89], [5.562, 6.707, 13.605], [1.684, 7.2, 15.755], [6.949, 9.822, 13.663], [2.741, 5.5, 17.693], [9.721, 6.24, 15.903], [3.602, 7.523, 16.952], [7.898, 7.312, 16.658], [0.091, 7.64, 15.162], [9.631, 1.042, 11.618], [8.827, 2.073, 16.379], [1.776, 1.221, 14.495], [0.544, 6.578, 18.406], [6.638, 3.808, 15.226], [6.032, 0.313, 17.242], [6.776, 8.078, 15.093], [7.529, 6.464, 12.838], [4.305, 9.599, 16.904], [7.72, 2.41, 15.044], [2.884, 10.125, 13.769], [6.588, 5.229, 17.434]]}, "structure_after_r2SCAN": {"cell_angstrom": [10.5, 10.5, 29.0], "elements": "Si O O O O O O Si O Si O O Si O Si Si O O O O O O O Si O Si Si Si O Si O O Si O Si O O O Si Si O O O O O O Si Si O O O O O O Si Si O O O O O Si Si O O O O Si O Si O Si Hf O O Hf O O Hf Hf Hf O O Hf O O Hf O O O O O O Hf Hf O O Hf O O O O O O O O Hf O O Hf O O Hf Hf O O Hf O O O O O O Hf O Hf O O O Hf O O O Hf Hf Hf Hf O O O O O Hf Hf O Ho O Ho O O Ho Ho Ge O O Ho O O Ho O O O Ge O O", "tags": "111010101010111010011001010101100011111010010110000111001101001101000001211112221112221121212212111211121112221221221211222121111212212121212222111111111111111111111", "positions_angstrom": [[9.321, 2.35, 12.126], [3.436, 8.663, 11.15], [2.324, 3.131, 15.702], [4.388, 4.452, 6.02], [1.878, 6.722, 10.952], [7.135, 4.186, 5.953], [1.088, 2.564, 9.572], [8.097, 5.47, 6.329], [8.994, 8.978, 12.471], [2.338, 1.19, 5.765], [6.515, 1.294, 9.74], [5.652, 2.505, 7.398], [5.641, 6.284, 8.968], [7.082, 6.633, 9.685], [3.443, 2.468, 16.682], [0.326, 8.301, 8.39], [0.852, 9.118, 11.681], [5.387, 7.601, 7.998], [7.51, 8.94, 6.932], [4.462, 0.366, 11.443], [4.014, 5.909, 12.458], [2.685, 3.723, 7.733], [7.8, 0.941, 7.522], [1.487, 3.129, 11.056], [9.202, 10.196, 5.376], [6.672, 1.897, 11.248], [0.176, 9.542, 5.708], [3.241, 5.783, 11.084], [9.549, 5.746, 5.628], [3.94, 1.815, 11.02], [7.134, 0.499, 15.197], [5.148, 8.707, 5.736], [6.307, 1.23, 8.17], [0.181, 9.492, 7.322], [1.936, 8.319, 10.799], [5.24, 2.74, 11.407], [9.401, 7.845, 9.136], [4.326, 6.085, 9.881], [8.632, 6.311, 9.206], [5.132, 10.328, 5.993], [9.044, 2.404, 13.724], [1.743, 5.409, 5.793], [5.978, 4.854, 8.234], [2.498, 4.353, 10.849], [0.517, 6.892, 7.6], [3.538, 1.901, 9.445], [5.938, 4.255, 16.16], [0.481, 6.482, 6.026], [0.49, 7.967, 5.24], [2.345, 2.781, 5.307], [3.814, 0.568, 5.447], [5.404, 8.676, 12.79], [1.567, 8.716, 9.286], [0.134, 3.319, 11.914], [2.765, 4.144, 6.162], [6.256, 7.944, 6.668], [8.024, 2.845, 11.284], [10.242, 9.036, 18.524], [8.501, 5.274, 7.904], [2.512, 2.07, 11.868], [6.557, 0.323, 5.33], [7.849, 10.387, 6.261], [4.12, 9.546, 12.308], [6.933, 0.818, 12.389], [1.267, 0.123, 5.135], [9.403, 5.728, 10.489], [5.297, 0.058, 7.618], [2.272, 2.344, 8.478], [1.971, 1.234, 7.348], [5.749, 4.013, 6.844], [7.004, 6.656, 6.049], [10.273, 10.03, 12.475], [10.356, 1.59, 23.334], [2.092, -0.188, 19.832], [10.258, 3.128, 20.051], [10.454, 5.223, 19.824], [2.746, 1.911, 18.078], [3.958, 3.339, 23.761], [2.515, 6.837, 22.239], [5.106, 5.087, 23.327], [3.598, 5.014, 19.512], [10.775, 6.907, 13.401], [7.752, 8.593, 17.749], [10.354, 5.089, 23.342], [6.356, 5.088, 21.742], [6.398, -0.163, 23.708], [1.288, 1.805, 19.599], [10.091, 7.166, 20.232], [9.206, 6.84, 23.769], [2.573, 8.349, 18.041], [9.209, -0.154, 23.769], [2.525, 6.676, 20.193], [9.207, 3.338, 23.764], [5.104, 8.584, 23.332], [1.301, 8.221, 19.565], [1.105, 8.582, 21.757], [8.77, 4.944, 18.788], [9.027, 2.733, 18.442], [9.908, 8.426, 15.808], [1.149, 3.341, 23.707], [5.201, 5.486, 15.396], [5.074, 6.216, 18.852], [7.211, 1.693, 18.055], [3.633, 8.586, 21.945], [1.513, -0.033, 16.474], [3.839, 1.008, 16.04], [1.234, 4.832, 16.69], [8.885, 1.59, 21.945], [1.149, -0.161, 23.707], [7.771, 6.839, 22.235], [7.595, 3.213, 20.095], [3.957, 6.837, 23.76], [10.356, 8.588, 23.344], [6.774, 5.127, 19.413], [8.884, 8.591, 21.958], [3.63, 5.088, 21.944], [10.172, -0.242, 16.88], [1.112, 1.588, 21.752], [5.148, 3.626, 19.613], [7.507, 6.874, 20.115], [1.104, 5.092, 21.755], [3.636, 1.586, 21.95], [6.398, 3.344, 23.707], [6.06, 1.805, 19.678], [3.958, -0.165, 23.763], [8.525, 8.559, 19.61], [2.375, 3.479, 20.157], [4.956, 0.388, 18.762], [10.67, 3.502, 17.554], [7.772, -0.16, 22.241], [7.735, -0.198, 20.124], [8.883, 5.09, 21.954], [6.397, 6.834, 23.703], [9.342, 6.946, 12.078], [7.769, 3.34, 22.235], [3.276, -0.27, 17.747], [5.104, 1.587, 23.34], [0.25, -0.019, 13.937], [6.358, 1.594, 21.757], [10.23, 1.04, 18.566], [1.148, 6.84, 23.717], [6.358, 8.583, 21.75], [2.52, 3.337, 22.234], [2.521, -0.164, 22.236], [4.876, 3.221, 16.806], [5.728, 6.56, 13.526], [2.035, 6.703, 15.678], [7.184, 9.56, 13.566], [3.06, 4.978, 17.624], [10.036, 5.762, 15.792], [3.945, 6.992, 16.931], [8.134, 6.891, 16.405], [0.44, 7.149, 15.102], [9.832, 0.866, 11.654], [9.214, 1.581, 16.341], [2.132, 0.926, 14.504], [0.854, 6.038, 18.302], [6.998, 3.41, 15.228], [6.4, -0.297, 17.142], [6.877, 7.888, 15.07], [7.762, 6.374, 12.892], [4.643, 9.06, 16.798], [8.043, 2.002, 15.087], [3.201, 9.942, 13.544], [6.862, 5.008, 17.275]]}, "notes_on_the_results": {"known_limit": "Where our DFT code holds a lanthanide's 4f shell in the core, it uses pslibrary's PAW files with an added f projector. That projector was set by agreement with VASP, so a repeat in VASP isn't wholly independent. "}, "run_times": ["melt and quench of 2 cells with the learned potential PET-MAD, 64 runs (165 atoms): 2,125 to 6,753 s each on 4 vCPUs (AMD EPYC, Intel Xeon).", "r²SCAN relaxation in our DFT code, 128 runs (165 atoms): 125 to 867 s each on 16 vCPUs (AMD EPYC, Intel Xeon).", "HSE06 single point in our DFT code, 4 runs (165 atoms): 452 to 1,089 s each on 16 vCPUs (AMD EPYC, Intel Xeon)."]}